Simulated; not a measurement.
{"formula": "NaTlTiCl6", "space_group": "P312", "property": "refractive index and optical absorption", "method": {"name": "r²SCAN+rVV10 by independent particles, moved to HSE06's gap, without excitons, local fields, phonons or spin–orbit coupling", "program": "dft", "known_error": "In our tests on 54 crystals with direct gaps over 1.2 eV, it missed the refractive index measured below the gap by 3% on average, while Abbe numbers were about a quarter too high, and absorption near the edge was often only half the measured."}, "notes": ["If p, d or f levels of Tl form a band edge, spin–orbit coupling mixes them, which can brighten a weak or forbidden transition, though not one that parity forbids, and can shrink the spread between polarisations.", "The onsets share the error of HSE06's gap. We have no test on such crystals, and in our tests on other compounds of early transition metals HSE06 was usually wider than the measured gap, mostly an edge of absorption, by 0.4 to 1.0 eV.", "In our tests on five halides of Tl or Pb, HSE06's gap with the coupling was 0.4 to 1.0 eV narrower than the measured one.", "Coordinates of k are in the reciprocal axes of the conventional cell.", "The remaining notes are on the crystal's structure and ground state.", "The gap of a halide in r²SCAN+rVV10 is typically 25 to 35% too narrow, by our tests."], "values": {"refractive_index_at_long_wavelengths": 1.97, "electronic_permittivity": 3.88, "refractive_index_at_589_nm": 2.12, "refractive_index_at_589_nm_by_polarisation": {"across c": 2.1, "along c": 2.15}, "birefringence_at_long_wavelengths": 0.029, "birefringence_at_589_nm": 0.051, "abbe_number": null, "onset_of_direct_absorption_at_1_per_μm_eV": 2.65, "onset_above_band_gap_eV": 0.2, "onset_of_direct_absorption_at_10_per_μm_eV": 2.95, "direct_absorption_at_589_nm_per_μm": 0, "efficiency_of_an_ideal_solar_cell_0.5_μm_thick_by_direct_absorption_percent": 9.0}, "structure": {"cell": {"a": 6.79, "c": 6.325}, "sites": [["Na", "1a", 0, 0, 0], ["Tl", "1d", "1/3", "2/3", 0.5], ["Ti", "1e", "2/3", "1/3", 0], ["Cl", "6l", 0.3761, 0.0624, 0.7827]], "relaxed_in": "r²SCAN+rVV10", "starting_structure": "a calculated one from the Alexandria database"}, "ground_state": {"method": "r²SCAN+rVV10", "program": "dft", "energy_above_hull_meV_per_atom": 56, "magnetic_order": "none"}, "notes_on_the_results": {"notes": ["Every transition is moved up by 0.82 eV, which makes the least direct gap 2.57 eV, as in HSE06. The band gap in HSE06 is 2.45 eV, and without phonons nothing is absorbed between the two.", "The transition across r²SCAN+rVV10's least direct gap, at a point near k = (0, 0, 0.48), is weak: its Kane energy 2|p|²/m is 0.19 eV, as a mean over polarisations (0.28 across c and 0.00 along c). That is summed over the 2 transitions within about 0.03 eV of the lowest. The first transition at that point whose mean Kane energy is 1 eV or more lies 1.28 eV higher.", "Some polarisation reaches 1 per μm at 2.62 eV, and at 2.72 eV all of them do, a spread of 0.10 eV. By axis, it is first reached at 2.62 eV across c and 2.72 eV along c.", "Up to 10 eV, the mean ε₂, smoothed by 0.1 eV, has peaks of 3.3 at 3.1 eV, 4.5 at 4.1 eV, 2.9 at 5.7 eV and 5.2 at 7.2 eV.", "The mean index rises by 0.2027 from 656 to 486 nm, for an Abbe number of 5.5, which doesn't count, since the crystal absorbs at or near those wavelengths.", "Sunlight (AM1.5G) offers 6.8 mA/cm² above the band gap of 2.45 eV, of which a film 500 nm thick on a mirror, with no reflection at its front, absorbs 4.6 by direct transitions. With only the radiative loss of a perfect absorber with that gap, a film's efficiency would be 9.0%."]}, "run_times": {"this_property": ["HSE06 single point with band energies (9 atoms, 4×4×4 k-mesh, bands at 3 k-points): 16 s on 16 vCPUs (AMD EPYC).", "r²SCAN+rVV10 single point with independent-particle optics (9 atoms, 80 k-points, 89 bands, k·p interpolation between the k-points): 21 s on 4 vCPUs (AMD EPYC).", "r²SCAN+rVV10 single point with independent-particle optics (9 atoms, 80 k-points, 1 k-point for the optics, 22 empty bands): 14 s on 4 vCPUs (AMD EPYC).", "Together these used 6.6 vCPU-minutes."]}}